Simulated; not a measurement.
{"formula": "Rh4IrGa5", "space_group": "P4/mmm", "property": "Mössbauer parameters", "of": {"nucleus": "193Ir"}, "method": {"name": "r²SCAN", "program": "dft", "known_error": "These runs use's own PAW data, which differ from the ground state's."}, "notes": ["Spin–orbit coupling is left out, which can move the gradients at and beside Ir. In our tests it moved some heavy elements' by next to nothing, and Bi's in Bi₂Se₃ by over half."], "values": {"sites": {"Ir": {"isomer_shift_mm_per_s": -1.25, "quadrupole_splitting_mm_per_s": -0.14, "Vzz_1e21_V_per_m2": -0.91, "asymmetry": 0, "Vzz_axis": "along c"}}}, "structure": {"cell": {"a": 3.007, "c": 15.04}, "sites": [["Rh", "2g", 0, 0, 0.2009], ["Rh", "2g", 0, 0, 0.4003], ["Ir", "1a", 0, 0, 0], ["Ga", "1d", 0.5, 0.5, 0.5], ["Ga", "2h", 0.5, 0.5, 0.102], ["Ga", "2h", 0.5, 0.5, 0.3008]], "relaxed_in": "r²SCAN", "starting_structure": "a calculated one from the Alexandria database"}, "ground_state": {"method": "r²SCAN", "program": "dft", "energy_above_hull_meV_per_atom": 1, "magnetic_order": "none"}, "notes_on_the_results": {"notes": ["The parameters are for atoms at rest. Velocities are for the γ ray of 73 keV. The splitting has the sign of eQVzz, for the ground level's tabulated quadrupole moment Q of +751 mb (Stone, IAEA, INDC(NDS)-0833, 2021).", "At Ir, a coarser mesh of k-points changes the quadrupole splitting by 0.02 mm/s.", "By Löwdin's projections in the DFT code, Ir's d orbitals hold 8.14 electrons, and dxy + dx²−y² − (dxz + dyz)/2 − dz² is −0.05, with z along the axis of Vzz. These counts move charge from anions to cations, so they compare only between sites with like neighbours, and to about 0.03 electron. A positive imbalance makes Vzz more positive, but uneven p orbitals, which aren't counted, often outweigh it.", "The isomer shift is against Ir metal, from the density at the nucleus by a straight line that is fitted to the measured shifts of 7 sites. So few sites make the known error itself unsure, and five of them are complex ions, which we calculated in salts of our own choice."]}, "run_times": {"this_property": ["r²SCAN single point with electric field gradients (10 atoms, 2,888 k-points): 2.2 min on 4 vCPUs (Intel Xeon).", "r²SCAN single point with electric field gradients on a coarser k-mesh as a check (10 atoms, 1,350 k-points): 89 s on 4 vCPUs (Intel Xeon).", "r²SCAN single point (10 atoms, 676 k-points): 16 s on 4 vCPUs (AMD EPYC).", "Together these used 16 vCPU-minutes."]}}